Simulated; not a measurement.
{"subject": "Segregation of Cu to the coincidence interface of Rh(111) with TiN(001)", "series": ["Guests at the coincidence interface of Rh(111) with TiN(001), in which the guest changes", "Cu at the interfaces of Rh (fcc), in which the other material or the faces that meet changes"], "method": "Plane-wave PAW r²SCAN, at a cutoff of 510 eV, with no spin–orbit coupling, zero-point energy or entropy. The periodic cell has 184 sites and one guest for every 1.00 nm² of the interface, 9.7 Å from its images. Its size is fixed, and its second interface, whose atoms are held, is 13.3 Å away across the Rh. The learned potential PET-MAD proposed forms at the interface from 47 starts. r²SCAN relaxed 13 of those forms, mostly the likeliest to be lowest. The perfect crystal, in a cell of 108 sites, was searched likewise. The starts had the guest both on sites and in holes, and an atom that it replaces goes to the perfect crystal. A guest beside a vacancy wasn't tried, and a large one may lie lower there. Nor was it tried on the sites of the TiN or inside that, where it may lie lower. Relaxations ran to 0.015 eV/Å, looser than the program's default, on 4 k-points with a Gaussian smearing of 0.25 eV. Each energy is a single point on 25 k-points, at a smearing of 0.15 eV, with a search for lower electronic states, extrapolated to no smearing. In those the program solves a few k-points and interpolates to the rest, which isn't its default, and the search's trials take a coarser mesh. The other cells' meshes are about as dense. The other methods are such single points on r²SCAN's lowest structures, scaled to their own volume of Rh: PBEsol (480 eV, lengths × 0.9943) and RPBE (480 eV, lengths × 1.0142). Neighbours are an element's atoms up to 1.25 times as far as its nearest. A segregation energy is a form's energy less that of the guest's lowest form in the perfect crystal, so a negative one means that the interface binds it. Whether the guest would dissolve or precipitate isn't tested.", "known_errors": "In our tests on 6 cases at interfaces, twice the area moved the lowest segregation energy by 0.04 eV on average (8% of the mean size, and at most 0.11 eV), and the change in the work of separation by 0.07 eV on average (8% of the mean size, and at most 0.18 eV). Harder searches on other potentials found a form over 0.05 eV lower, in the bulk or at the interface, in none of 20 random cases, and on the faces in 4 of 20. None of those tests had a compound wire or SiO2. ", "lab_check": "Too few measurements could be compared to pass or fail our segregation energies at interfaces. Against the only one, a loosely measured enthalpy at Al's interface with Al₂O₃, r²SCAN bound the guest too weakly, by 57% of the measured size.", "clean_interface": {"method": "r²SCAN", "surface_cells_of_wire_and_partner": [16, 11], "angle_between_their_shortest_lattice_vectors_deg": 4.3, "wire_strain_percent": 0, "partner_principal_strains_percent": [2.4, -0.8], "wire_thickness_A": 13.3, "partner_thickness_A": 8.7, "wire_atoms_in_a_full_layer": 16, "wire_atoms_added_at_the_interface": 0, "wires_outer_layers": [{"atoms": 16, "spacing_from_the_partners_first_layer_A": 2.33}], "pairs_across_the_interface": {"Rh-N": {"shortest_A": 2.12, "within_2.56_A": {"pairs_per_nm2": 5.0, "mean_A": 2.19}}, "Rh-Ti": {"shortest_A": 2.45, "within_3.62_A": {"pairs_per_nm2": 45.0, "mean_A": 2.95}}}, "work_of_separation_J_m2": 2.17, "work_of_parting_one_layer_within_the_wire_J_m2": 3.82, "found_by": "learned potentials' searches over translations and the number of the wire's atoms, with the lowest forms relaxed in r²SCAN. The orientation and termination were chosen, and the interface was kept sharp."}, "in_the_perfect_crystal": [{"form": "in place of Rh", "r²SCAN": {"site_without_the_guest": {"neighbours": "12 Rh at a mean 2.69 Å", "Voronoi_volume_A3": 13.7}, "guest_to_neighbours_A": {"Rh": [2.68, 2.68, 2.68, 2.68, 2.68, 2.68, 2.68, 2.68, 2.68, 2.68, 2.68, 2.68]}, "guest_Voronoi_volume_A3": 13.6, "largest_move_of_the_host_A": 0.01, "guest_Bader_charge_e": 0.24, "guest_Hirshfeld_moment_muB": 0.0}, "PBEsol": {"guest_Hirshfeld_moment_muB": 0.0}, "RPBE": {"guest_Hirshfeld_moment_muB": 0.0}}], "at_the_interface": [{"form": "in place of Rh, 3.5 Å from the plane", "such_places_per_nm2": 1.0, "r²SCAN": {"site_without_the_guest": {"neighbours": "12 Rh at a mean 2.68 Å", "Voronoi_volume_A3": 13.6}, "guest_to_neighbours_A": {"Rh": [2.61, 2.63, 2.63, 2.63, 2.65, 2.68, 2.69, 2.69, 2.69, 2.7, 2.71, 2.72]}, "guest_Voronoi_volume_A3": 13.4, "largest_move_of_the_host_A": 0.07, "guest_Bader_charge_e": 0.24, "guest_Hirshfeld_moment_muB": 0.0, "segregation_energy_eV": -0.25}, "PBEsol": {"guest_Hirshfeld_moment_muB": 0.0}, "RPBE": {"guest_Hirshfeld_moment_muB": 0.0}}, {"form": "in place of Rh, 1.2 Å from the plane", "such_places_per_nm2": 1.0, "r²SCAN": {"site_without_the_guest": {"neighbours": "2 Ti at a mean 2.81 Å, 9 Rh at a mean 2.69 Å and 2 N at a mean 3.00 Å", "Voronoi_volume_A3": 14.0}, "guest_to_neighbours_A": {"Rh": [2.58, 2.59, 2.63, 2.64, 2.64, 2.66, 2.69, 2.71, 2.82], "Ti": [2.68, 3.23], "N": [2.88, 3.25, 3.57]}, "guest_Voronoi_volume_A3": 14.0, "largest_move_of_the_host_A": 0.09, "guest_Bader_charge_e": 0.1, "guest_Hirshfeld_moment_muB": 0.0, "segregation_energy_eV": -0.25}}, {"form": "in place of Rh, 3.5 Å from the plane", "such_places_per_nm2": 1.0, "r²SCAN": {"site_without_the_guest": {"neighbours": "12 Rh at a mean 2.68 Å", "Voronoi_volume_A3": 13.6}, "guest_to_neighbours_A": {"Rh": [2.58, 2.64, 2.64, 2.65, 2.66, 2.67, 2.67, 2.67, 2.7, 2.7, 2.72, 2.72]}, "guest_Voronoi_volume_A3": 13.4, "largest_move_of_the_host_A": 0.07, "guest_Bader_charge_e": 0.24, "guest_Hirshfeld_moment_muB": 0.0, "segregation_energy_eV": -0.24}}, {"form": "in place of Rh, 3.5 Å from the plane", "such_places_per_nm2": 1.0, "r²SCAN": {"site_without_the_guest": {"neighbours": "12 Rh at a mean 2.68 Å", "Voronoi_volume_A3": 13.6}, "guest_to_neighbours_A": {"Rh": [2.62, 2.63, 2.63, 2.65, 2.66, 2.68, 2.68, 2.69, 2.7, 2.7, 2.72, 2.72]}, "guest_Voronoi_volume_A3": 13.5, "largest_move_of_the_host_A": 0.05, "guest_Bader_charge_e": 0.24, "guest_Hirshfeld_moment_muB": 0.0, "segregation_energy_eV": -0.23}}, {"form": "in place of Rh, 3.5 Å from the plane", "such_places_per_nm2": 1.0, "r²SCAN": {"site_without_the_guest": {"neighbours": "12 Rh at a mean 2.68 Å", "Voronoi_volume_A3": 13.6}, "guest_to_neighbours_A": {"Rh": [2.59, 2.63, 2.64, 2.66, 2.67, 2.68, 2.68, 2.68, 2.68, 2.71, 2.71, 2.71]}, "guest_Voronoi_volume_A3": 13.4, "largest_move_of_the_host_A": 0.06, "guest_Bader_charge_e": 0.24, "guest_Hirshfeld_moment_muB": 0.0, "segregation_energy_eV": -0.22}}, {"form": "in place of Rh, 1.3 Å from the plane", "such_places_per_nm2": 1.0, "r²SCAN": {"site_without_the_guest": {"neighbours": "1 Ti at a mean 2.45 Å, 9 Rh at a mean 2.67 Å and 4 N at a mean 3.36 Å", "Voronoi_volume_A3": 14.0}, "guest_to_neighbours_A": {"Rh": [2.57, 2.58, 2.59, 2.65, 2.65, 2.68, 2.68, 2.69, 2.7], "Ti": [2.64], "N": [3.12, 3.38, 3.41, 3.69]}, "guest_Voronoi_volume_A3": 14.0, "largest_move_of_the_host_A": 0.12, "guest_Bader_charge_e": 0.02, "guest_Hirshfeld_moment_muB": 0.0, "segregation_energy_eV": -0.22}}, {"form": "in place of Rh, 3.4 Å from the plane (the tightest site)", "such_places_per_nm2": 1.0, "r²SCAN": {"site_without_the_guest": {"neighbours": "12 Rh at a mean 2.68 Å", "Voronoi_volume_A3": 13.6}, "guest_to_neighbours_A": {"Rh": [2.59, 2.63, 2.64, 2.65, 2.65, 2.67, 2.68, 2.68, 2.7, 2.71, 2.72, 2.73]}, "guest_Voronoi_volume_A3": 13.4, "largest_move_of_the_host_A": 0.09, "guest_Bader_charge_e": 0.24, "guest_Hirshfeld_moment_muB": 0.0, "segregation_energy_eV": -0.22}}, {"form": "in place of Rh, 3.2 Å from the plane (the roomiest site)", "such_places_per_nm2": 1.0, "r²SCAN": {"site_without_the_guest": {"neighbours": "12 Rh at a mean 2.73 Å", "Voronoi_volume_A3": 14.4}, "guest_to_neighbours_A": {"Rh": [2.65, 2.66, 2.67, 2.68, 2.68, 2.7, 2.74, 2.77, 2.78, 2.79, 2.8, 2.86]}, "guest_Voronoi_volume_A3": 14.4, "largest_move_of_the_host_A": 0.06, "guest_Bader_charge_e": 0.23, "guest_Hirshfeld_moment_muB": 0.0, "segregation_energy_eV": -0.06}}], "lowest_form": {"segregation_energy_eV": {"r²SCAN": -0.25, "PBEsol": -0.26, "RPBE": -0.22}, "agreement": "The methods agree on the sign. In r²SCAN, PBEsol and RPBE the interface binds the guest. They span 0.04 eV, or 15% of the largest."}, "cohesion": {"method": "The cell is parted between its two materials by 13 Å of vacuum, with a dipole correction, and relaxed. The change in the work of separation is the guest's energy on the faces less that in its lowest form at the interface (Rice and Wang's measure), so a positive one strengthens it and a negative one embrittles it. This is ideal brittle parting, with no plasticity, and it matters only as far as the guest gathers there. r²SCAN relaxed 4 of the potential's forms on the faces. The two materials stay joined at the cell's second interface.", "lab_check": "This sort missed its lab check, of the sign of a guest's effect on adhesion. With the guest in the lowest form that counted on either face, r²SCAN (in some cases r²SCAN+rVV10) had the right sign in 12 of 13 cases where it lowers a measured adhesion, and in 6 of 11 where it raises one (3 of 11 before we found values on oxides' faces unsound, and stopped counting them). With the guest kept on the wire's face those were 9 of 13 and 9 of 11. Most of the measurements are loose, and a bare face can be far more reactive than a real one.", "doubts": ["Some of these results are doubtful; see the notes after them."], "with_the_guest_on_the_face_of_the_wire": {"form": "in place of Rh, in the outermost plane of the face of Rh", "r²SCAN": {"site_without_the_guest": {"neighbours": "9 Rh at a mean 2.68 Å"}, "guest_to_neighbours_A": {"Rh": [2.67, 2.67, 2.68, 2.69, 2.69, 2.69, 2.69, 2.69, 2.7]}, "largest_move_of_the_host_A": 0.02, "guest_Bader_charge_e": 0.17, "guest_Hirshfeld_moment_muB": 0.03, "change_in_work_function_eV": -0.02, "segregation_energy_eV": -0.37}, "PBEsol": {"guest_Hirshfeld_moment_muB": 0.0}, "RPBE": {"guest_Hirshfeld_moment_muB": 0.0}, "change_in_work_of_separation_eV_per_guest": {"r²SCAN": -0.12, "PBEsol": -0.16, "RPBE": -0.17}, "at_this_coverage": {"r²SCAN": {"J_m2": -0.02, "percent_of_the_clean_work": -0.9}}, "agreement": "The methods agree on the sign. In r²SCAN, PBEsol and RPBE it lowers the work of separation of the interface. They span 0.05 eV, or 29% of the largest."}, "with_the_guest_on_the_face_of_the_other_material": {"form": "added, 1.8 Å beyond the outermost plane of the face of TiN", "r²SCAN": {"guest_to_neighbours_A": {"N": [1.96], "Ti": [2.65, 2.7, 3.24, 3.3]}, "largest_move_of_the_host_A": 0.09, "guest_Bader_charge_e": -0.18, "guest_Hirshfeld_moment_muB": 0.41, "change_in_work_function_eV": 0.65, "segregation_energy_eV": 1.9}, "PBEsol": {"guest_Hirshfeld_moment_muB": 0.0}, "RPBE": {"guest_Hirshfeld_moment_muB": 0.0}, "change_in_work_of_separation_eV_per_guest": {"r²SCAN": 2.16, "PBEsol": 2.13, "RPBE": 1.82}, "at_this_coverage": {"r²SCAN": {"J_m2": 0.35, "percent_of_the_clean_work": 15.9}}, "agreement": "The methods agree on the sign. In r²SCAN, PBEsol and RPBE it raises the work of this parting, which isn't the easiest. They span 0.34 eV, or 16% of the largest."}, "notes_on_the_results": {"doubts": ["In r²SCAN, on the faces, the cell without the guest is magnetic, which may be an artefact.", "In r²SCAN, on the faces, the final single point has forces of up to 0.27 eV/Å, so the form may lie somewhat lower."]}}, "structure": {"about": "The lowest form at the interface, relaxed in r²SCAN, in Å, from the guest outwards. The interface is normal to z.", "cell": [[-2.687, 9.309, 0.0], [-10.749, 0.0, 0.0], [0.408, 1.382, 21.998]], "atoms": "Cu 0.00 0.00 0.00; Rh -1.34 0.77 -2.10; Rh 0.01 1.50 2.16; Rh 1.37 0.77 -2.11; Rh 0.00 -1.55 -2.13; Rh 1.31 -0.78 2.16; Rh 1.36 2.31 0.03; Rh 1.36 -2.32 0.00; Rh -2.68 -0.01 0.20; Rh -1.35 2.33 0.05; Rh -1.33 -2.35 0.11; Rh -1.26 -0.80 2.26; Rh 2.72 -0.02 0.04; Rh -2.66 -1.55 -2.04; Rh 0.01 3.09 -2.12; Rh 2.71 -1.55 -2.11; Rh 2.64 1.52 2.28; Rh 0.07 -3.11 2.24; Rh -2.58 1.49 2.52; Rh -3.99 0.78 -1.99; Rh 1.34 -0.76 -4.29; Rh 0.01 1.56 -4.30; Rh -1.33 -3.88 -2.07; Rh -1.32 -0.77 -4.34; Rh -2.69 3.10 -2.09; Ti 0.28 0.76 4.55; Rh -3.99 -2.32 0.23; Rh 1.34 -3.88 -2.13; Rh -3.99 2.32 0.29; Rh 2.73 3.11 -2.08; Rh 4.08 0.79 -2.04; Rh 3.96 -0.82 2.29; Rh 0.01 4.65 0.01; Rh -1.30 3.88 2.20; Rh 4.05 -2.34 0.06; Rh 1.35 3.86 2.28; Rh 4.05 2.34 0.14; Rh 2.70 -3.13 2.23; Rh -2.70 -3.12 2.60; Rh -4.09 -0.77 2.60; N -0.12 -1.31 4.79; Ti 1.95 -1.75 4.43; N -1.86 1.24 4.67; Ti -2.21 -0.87 4.60; Rh 2.72 1.56 -4.24; Rh -2.66 1.55 -4.31; N 2.30 0.39 4.80; Rh 0.02 -3.09 -4.35; Rh -5.35 0.02 0.22; Rh -2.68 4.64 0.08; Rh 2.70 4.65 0.08; N 0.60 2.94 4.79; Ti -0.48 -3.42 4.61; Ti -1.43 3.31 4.57; Rh -3.97 -0.76 -4.24; Ti 2.65 2.61 4.58; Rh -3.98 -3.87 -2.02; Rh 4.08 -0.76 -4.22; Rh -2.64 -3.09 -4.30; Rh 1.36 3.88 -4.25; Rh 2.69 -3.09 -4.27; Rh -1.34 3.88 -4.32; Rh 5.42 -1.53 -2.02; Rh 4.06 -3.88 -2.10; Rh 3.97 3.86 2.31; Rh -3.97 3.85 2.58; N -2.58 -2.99 4.71; Rh -5.46 1.58 2.54; Ti 4.33 0.00 4.61; Ti -3.95 1.69 4.67; N 1.58 -3.83 4.81; N -4.29 -0.47 4.71; Rh -5.33 3.11 -2.00; Rh 0.04 0.04 -6.51; Rh 5.31 -3.14 2.27; N 4.01 -2.13 4.84; N 0.23 0.82 6.77; Ti -0.13 -1.30 6.80; Rh 2.72 0.01 -6.39; Rh -5.31 1.57 -4.21; Rh 1.36 2.34 -6.44; N 4.76 2.07 4.69; N -3.57 3.80 4.69; Rh -1.31 2.36 -6.50; Rh 1.37 -2.28 -6.53; Rh -4.00 3.89 -4.31; Rh -2.67 -0.01 -6.55; Rh -5.32 4.66 0.24; Rh -1.31 -2.33 -6.59; Ti -1.85 1.24 6.79; N -2.22 -0.87 6.77; Ti 3.66 -4.20 4.54; Ti 2.30 0.40 6.80; N 1.94 -1.72 6.82; N 3.03 4.66 4.83; Ti 0.61 2.93 6.80; Rh 5.43 -3.09 -4.21; N -0.51 -3.41 6.77; N -1.48 3.36 6.75; N 2.67 2.51 6.79; Ti -2.59 -2.98 6.82; Rh 4.08 -2.31 -6.34; Rh 4.09 2.36 -6.34; Rh -3.99 -2.31 -6.44; Ti 1.59 -3.83 6.79; Rh 0.04 -4.63 -6.52; N -3.93 1.67 6.77; Rh -4.02 2.32 -6.53; Ti 6.06 -2.58 4.61; Ti -4.30 -0.47 6.81; N 4.38 -0.02 6.78; Ti 4.00 -2.12 6.81; Rh -5.32 0.03 -6.37; Rh 2.70 -4.63 -6.47; Ti -5.67 4.22 4.63; Rh -2.67 -4.65 -6.53; N 0.96 5.05 6.82; Ti 4.73 2.08 6.82; Ti -3.57 3.79 6.80; Rh -6.65 3.90 -4.21; Rh -1.25 0.85 -8.67; Ti 3.03 4.64 6.84; Ti 0.23 0.79 8.91; Rh 1.49 0.85 -8.79; Rh 0.08 -1.40 -8.85; N -0.14 -1.30 8.94; Rh 2.80 -1.51 -8.60; N -1.85 1.24 8.92; Ti -2.22 -0.84 8.90; N 2.30 0.38 8.96; Ti 1.94 -1.74 8.96; Rh -2.63 -1.62 -8.88; Rh 0.08 3.19 -8.85; N 0.59 2.92 8.95; Rh 2.76 3.14 -8.47; Rh 4.10 0.81 -8.49; N 6.08 -2.56 6.80; Ti -0.51 -3.40 8.89; Rh 5.43 -4.63 -6.33; Rh -2.60 3.13 -8.66; Ti -1.48 3.34 8.87; Ti 2.67 2.51 8.94; Rh -3.97 0.76 -8.86; Rh 1.41 -3.75 -8.88; Rh -1.28 -3.95 -8.83; N -2.59 -2.98 8.94; N -5.64 4.21 6.78; N 1.57 -3.84 8.94; Ti -3.93 1.68 8.88; N -4.30 -0.44 8.94; Ti 4.38 -0.03 8.94; N 4.01 -2.15 8.99; Rh 4.10 -3.84 -8.49; Rh 5.40 -1.51 -8.53; Ti 0.96 5.05 8.95; N -3.57 3.79 8.92; N 4.74 2.09 8.96; Rh -4.08 -3.85 -8.72; N 3.03 4.62 8.99; Rh -5.39 3.10 -8.83; N -0.18 -0.62 -10.98; Ti 0.13 1.51 -10.94; Ti 1.87 -0.96 -10.91; Ti 6.09 -2.57 8.95; Ti -2.28 -0.08 -10.95; N 2.23 1.10 -10.93; Ti -0.57 -2.69 -10.97; Ti -5.65 4.20 8.92; N -1.50 3.35 10.89; N 1.52 -3.16 -10.97; N -2.63 -2.21 -11.00; N 0.53 3.63 -10.94; Ti 2.60 3.25 -10.87; Ti 4.38 0.69 -10.87; N -4.33 0.31 -10.98; N 4.37 -0.03 10.98; Ti -3.93 2.42 -10.95; Ti 3.57 -3.48 -10.85; Ti -4.67 -1.86 -10.90; N -0.93 -4.76 -11.00; Ti -2.96 -4.40 -10.94; Ti 1.15 -5.30 -10.96; N -6.03 2.84 -10.95; N 5.70 -3.93 -10.96"}, "run_times": ["relaxations with the learned potential PET-MAD, which propose the guest's sites, 3 runs (108 to 184 atoms): 116 to 205 s each on 16 vCPUs (AMD EPYC, Intel Xeon).", "r²SCAN relaxation, 3 runs (108 to 109 atoms): 135 to 234 s each on 8 vCPUs (AMD EPYC).", "r²SCAN single point, with a search for lower electronic states, in the DFT code, 2 runs (108 to 184 atoms): 35 to 170 s each on one H200.", "r²SCAN single point, with a search for lower electronic states, in the DFT code, 10 runs (108 to 184 atoms): 511 to 2,589 s each on 16 vCPUs (AMD EPYC, Intel Xeon).", "PBEsol stresses of the perfect crystal, for its lattice, in the DFT code (1 atoms): 6 s on 16 vCPUs (AMD EPYC).", "PBEsol single point, with a search for lower electronic states, in the DFT code, 2 runs (108 to 184 atoms): 254 to 667 s each on 16 vCPUs (AMD EPYC, Intel Xeon).", "PBEsol single point, with a search for lower electronic states, in the DFT code, 4 runs (108 to 185 atoms): 25 to 55 s each on one H100.", "RPBE stresses of the perfect crystal, for its lattice, in the DFT code (1 atoms): 5 s on 16 vCPUs (AMD EPYC).", "RPBE single point, with a search for lower electronic states, in the DFT code, 2 runs (108 to 184 atoms): 332 to 1,544 s each on 16 vCPUs (AMD EPYC, Intel Xeon).", "RPBE single point, with a search for lower electronic states, in the DFT code, 3 runs (108 to 184 atoms): 24 to 46 s each on one H200.", "r²SCAN relaxation, 19 runs (184 to 185 atoms): 252 to 1,361 s each on 16 vCPUs (AMD EPYC, AMD EPYC 9755, Intel Xeon, Intel Xeon 6975P-C).", "PBEsol single point, with a search for lower electronic states, in the DFT code, 2 runs (184 atoms): 29 to 42 s each on one H200.", "r²SCAN relaxation (184 atoms): 18 s on one H200.", "r²SCAN relaxation (184 atoms): 16 s on one H100.", "r²SCAN single point, with a search for lower electronic states, in the DFT code, 3 runs (184 to 185 atoms): 143 to 243 s each on one H100.", "RPBE single point, with a search for lower electronic states, in the DFT code, 3 runs (184 to 185 atoms): 50 to 55 s each on one H100."]}